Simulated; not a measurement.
{"formula": "LaZnBiO", "space_group": "P4/nmm", "property": "elastic stiffness", "method": {"name": "r²SCAN, from the stresses under strains of about 1% with the atoms relaxed, at 0 K", "program": "dft", "known_error": "In our tests of r²SCAN on semiconductors and insulators without moments, the bulk modulus was typically 6% from the measured one (167 crystals), and the shear modulus 4%, mostly too high (57). The strained cells have tetrahedra with Blöchl's correction."}, "notes": ["The constants are the independent ones, in Voigt's notation, with x along a and y in the plane of a and b.", "The first three moduli are a polycrystal's, as Hill's means of Reuss's and Voigt's bounds, and they give the sound speeds and the Debye temperature. The hydrostatic bulk modulus is a single crystal's, in the limit of zero pressure. The minimum conductivity is Cahill's estimate of what vibrations alone would carry in the same solid fully disordered, at high temperature, and isn't the crystal's.", "An elastically stable crystal can still have unstable vibrations.", "The values leave out spin–orbit coupling.", "The remaining notes are on the crystal's structure and ground state.", "Without spin–orbit coupling, the gap in r²SCAN of a compound of Pb, Bi or Po can be far wider than the real one, as it is in PbTe and Bi₂Te₃.", "With spin–orbit coupling a gap in r²SCAN is usually too narrow, so it needn't be nearer the real one than the gap without."], "caution": "Some of these results are doubtful; see the notes after them.", "values": {"bulk_modulus_GPa": 61.2, "shear_modulus_GPa": 17.3, "young_modulus_GPa": 47.4, "poisson_ratio": 0.37, "elastically_stable": true, "elastic_constants_GPa": {"C11": 139, "C12": 30.9, "C13": 37.8, "C33": 76.9, "C44": 4.6, "C66": 32.8}, "density_g_per_cm3": 7.98, "hydrostatic_bulk_modulus_GPa": 59.2, "bulk_modulus_bounds_GPa": [59.2, 63.1], "shear_modulus_bounds_GPa": [9.6, 25.0], "universal_anisotropy_index": 8.1, "bulk_over_shear_modulus": 3.54, "young_moduli_along_x_y_z_GPa": [119, 119, 60.1], "linear_compressibilities_along_x_y_z_per_TPa": [3.82, 3.82, 9.24], "longitudinal_sound_speed_km_per_s": 3.25, "transverse_sound_speed_km_per_s": 1.47, "mean_sound_speed_km_per_s": 1.66, "debye_temperature_K": 175, "minimum_lattice_thermal_conductivity_W_per_m_K": 0.43}, "structure": {"origin_choice": 2, "cell": {"a": 4.274, "c": 9.781}, "sites": [["La", "2c", 0.25, 0.25, 0.3839], ["Zn", "2a", 0.75, 0.25, 0], ["Bi", "2c", 0.25, 0.25, 0.8168], ["O", "2b", 0.75, 0.25, 0.5]], "relaxed_in": "r²SCAN", "starting_structure": "a calculated one from the Alexandria database"}, "ground_state": {"method": "r²SCAN", "program": "dft", "energy_above_hull_meV_per_atom": 7, "magnetic_order": "none"}, "notes_on_the_results": {"notes": ["The crystal is so anisotropic that its polycrystal's shear modulus, and what follows from that, is only a rough guide."]}, "run_times": {"this_property": ["r²SCAN relaxation in a fixed cell for the elastic constants, 5 runs (8 atoms, 1,792 k-points): from 16 s (3 steps) to 50 s (5 steps) on 16 vCPUs (AMD EPYC), summing to 2.5 min.", "r²SCAN single point for the elastic constants (8 atoms, 1,792 k-points): 11 s on 16 vCPUs (AMD EPYC).", "Together these used 43 vCPU-minutes."]}}